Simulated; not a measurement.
{"formula": "LaSb3Te6", "space_group": "P2_1/m", "property": "point defect", "of": {"defect": "interstitial Te"}, "method": {"name": "DD-RSH-CAM supercell at one k-point, with the atoms held where r²SCAN+rVV10 left them after a search in PBEsol, and corrected for its size", "program": "VASP 6.6.1, with our DFT code for the band gap and the permittivities, and pydefect 0.10.1 for the correction"}, "notes": ["Charges from +2 to −2 were calculated, in a supercell of 60 atoms whose images lie 12.9 Å apart. There, at one mean-value k-point, away from Γ, VASP relaxed 17 defect structures with PBEsol, and then, with r²SCAN+rVV10, the best at each charge that the defect held. A relaxation stops, often at its first step in the second functional, once it is predicted to gain under 4 meV more in the first or 8 meV in the second, and that gain is counted. One that runs out of steps may have up to 50 meV left. The size correction (after Kumagai and Oba) uses a static permittivity of 23 to 55 by axis.", "Each charge's spin was chosen at a k-point that splits degenerate levels, and in PBEsol unless another came close there, so a higher one may be the true one. Only its likeliest places were calculated, so a lower one may have been missed. Only the nearest neighbours are listed, so longer bonds may be left out.", "The remaining notes are on the crystal's structure and ground state.", "Without spin–orbit coupling, a narrow gap in r²SCAN+rVV10 of a compound of Sb, Te, Hg or Tl can be too wide as well as too narrow.", "With spin–orbit coupling a gap in r²SCAN+rVV10 is usually too narrow, so it needn't be nearer the real one than the gap without."], "caution": "Some of these results are doubtful; see the notes after them.", "values": {"host_band_gap_eV": 0.75, "stable_charges": null, "transition_levels": [{"charges": "+2/+1", "above_valence_band_eV": null, "below_conduction_band_eV": null}, {"charges": "+1/0", "above_valence_band_eV": null, "below_conduction_band_eV": null}]}, "structure": {"cell": {"a": 13.04, "b": 4.298, "c": 13.028, "beta": 109.71}, "sites": [["La", "2e", 0.1941, 0.25, 0.0425], ["Sb", "2e", 0.3466, 0.25, 0.4537], ["Sb", "2e", 0.6073, 0.25, 0.1432], ["Sb", "2e", 0.9508, 0.25, 0.6917], ["Te", "2e", 0.1286, 0.25, 0.476], ["Te", "2e", 0.2346, 0.25, 0.798], ["Te", "2e", 0.5659, 0.25, 0.3867], ["Te", "2e", 0.6013, 0.25, 0.9208], ["Te", "2e", 0.756, 0.25, 0.7456], ["Te", "2e", 0.9743, 0.25, 0.1141]], "relaxed_in": "r²SCAN+rVV10", "starting_structure": "a guess, made by putting other elements into a known structure and scaling its cell"}, "ground_state": {"method": "r²SCAN+rVV10", "program": "our DFT code", "energy_above_hull_meV_per_atom": 33, "magnetic_order": "none"}, "notes_on_the_results": {"notes": ["VASP then ran DD-RSH-CAM on five of the defect's structures and on the perfect cell, with the atoms held. Those are the states that were stable in r²SCAN or might become so, and the hybrid hasn't tested any other charge. The valence-band top is the perfect cell's highest level, moved by r²SCAN's step from its k-point to the true top, and the gap of 0.7 eV is DD-RSH-CAM's by our DFT code. These values leave out spin–orbit coupling, which narrows the ground state's gap by 0.18 eV. DD-RSH-CAM's share of exact exchange falls from 100% at short range to 6% at long range, which is the inverse of the crystal's electronic permittivity, and is half way between at 0.4 Å.", "A carrier is widely spread in the hybrid. In so small a cell its exchange with itself and the size correction then make its level too deep, so that isn't settled.", "As the Fermi level rises through the gap, the defect's charge seems to go from +2 to +1, then 0. (+2/+1) isn't settled, and came out 0.05 eV above the valence-band top and 0.70 eV below the conduction-band bottom. (+1/0) isn't settled, and came out 0.07 eV above the valence-band top and 0.68 eV below the conduction-band bottom. No negative state was found to be stable in the gap (though the crossing (0/−2) lies only 0.03 eV inside the conduction band).", "Counting from the valence-band top, the study from r²SCAN+rVV10's energies, in HSE06's gap of 0.8 eV, has (+2/0) at 0.12 eV. That puts (+2/0) 0.71 eV below HSE06's conduction-band bottom.", "At a charge of 0, it has 2 Te at 2.80 to 3.22 Å and 1 Sb at 2.89 Å, and one Te atom has moved 1.4 Å away from it. At a charge of +1, with one unpaired electron and 33% of the atoms' spin on two Te, it has 2 Te at 2.78 to 3.17 Å and 1 Sb at 2.91 Å, and one Te atom has moved 1.4 Å away from it. At a charge of +2, it has 4 Te at 2.94 to 3.08 Å.", "At a charge of +1 a carrier has a wide orbital, which in so small a cell gains up to 0.09 eV too much by exchange with itself, so it may be bound that much less.", "That near the valence-band top, and at so high a charge, (+2/+1) may not lie in the gap at all, given the error of the correction for the cell's size.", "The remaining notes are on the crystal's structure and ground state.", "The ground state's band edges weren't searched for again with spin–orbit coupling, so its gap with that may be too wide."], "on_the_method": {"known_error": "This sort of defect wasn't checked systematically, but donors' levels deeper than 0.1 eV were 0.4 eV from measured ones on average, and anion vacancies' 0.2 eV."}}, "run_times": {"this_property": ["Our DFT code, r²SCAN DFPT permittivity and Born charges with their ground state (20 atoms, 56 k-points, 312-point k-mesh for the density and further k-points of its own for the field's response): 11 min on 32 vCPUs (Intel Xeon).", "Our DFT code, RPA@r²SCAN dielectric matrix at one q-point with its ground state (20 atoms, 2 k-points, 2,868 empty bands, 100 eV screening cutoff): 4.7 min on 16 vCPUs (Intel Xeon).", "Our DFT code, DD-RSH-CAM single point (20 atoms, 18 k-points): 4.9 min on 32 vCPUs (Intel Xeon).", "Our DFT code, DD-RSH-CAM's screened stand-in single point with band energies (20 atoms, 18 k-points, bands at 3 k-points): 3.5 min on 32 vCPUs (AMD EPYC).", "Our DFT code, r²SCAN single point (20 atoms, 18 k-points): 24 s on 4 vCPUs (AMD EPYC).", "Our DFT code, r²SCAN single point (20 atoms, 56 k-points): 14 s on 16 vCPUs (AMD EPYC).", "Our DFT code, r²SCAN single point with band energies, 5 runs (20 atoms): from 13 s (36 k-points, bands at 4 k-points) to 44 s (40 k-points, bands at 86 k-points) on 16 vCPUs, summing to 2.1 min.", "Our DFT code, HSE06 single point with band energies (20 atoms, 18 k-points, bands at 3 k-points): 3.8 min on 32 vCPUs (Intel Xeon).", "Our DFT code, r²SCAN DFPT Γ-point phonons, permittivity and Born charges with their ground state (20 atoms, 56 k-points, 312-point k-mesh for the density and further k-points of its own for the field's response): 5.5 min on 32 vCPUs (AMD EPYC).", "pydefect, finite-size charge corrections, 19 runs: 2 to 3 s each on 4 vCPUs (AMD EPYC), summing to 45 s.", "Its runs, timed or not, include those on the perfect crystal, and the semilocal search for the defect's structures."]}}